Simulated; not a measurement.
{"formula": "Ta3Au", "space_group": "Pm-3n", "property": "surface energy and work function", "of": {"face": "(2 1 1)", "termination": "Ta, with TaAu at 0.53 Å beneath it as cut"}, "method": {"name": "r²SCAN on a slab", "program": "dft", "known_error": "In our r²SCAN tests, work functions were 0.2 eV too low on average and up to 0.7 (37 faces of 16 crystals), and five elements' mean surface energies within 21% of measurement; compounds' are untested."}, "notes": ["The surface stress is rough: in our test on one face of a metal, it went from 0.8 to 1.9 N/m with the mesh and the thickness.", "The cut breaks 30.1 Ta–Ta (2.61 to 3.19 Å) and 24.1 Ta–Au (2.91 Å) bonds per nm², for the two new faces together.", "The slab is bare and stoichiometric. A learned potential (PET-OMat) chose its cut and starting positions, from which r²SCAN relaxed it. A reconstruction may have been missed, and no other thickness was tried.", "The values leave out spin–orbit coupling."], "caution": "The crystal's structure or ground state is in some doubt; see the notes after the results.", "values": {"surface_energy_J_per_m2": 2.42, "work_function_eV": 4.13, "tensile_surface_stress_averaged_over_directions_N_per_m": 2.0, "outer_atoms_move_out_from_slab_middle_A": {"Ta": -0.28}}, "structure": {"cell": {"a": 5.21}, "sites": [["Ta", "6c", 0.25, 0, 0.5], ["Au", "2a", 0, 0, 0]], "relaxed_in": "r²SCAN", "starting_structure": "a measured one from the Crystallography Open Database", "slab": {"atoms": 40, "thickness_A": 10.6, "surface_cell": {"a": 7.37, "b": 9.02, "gamma": 90.0}}}, "ground_state": {"method": "r²SCAN", "program": "dft", "energy_above_hull_meV_per_atom": 54, "magnetic_order": "ferromagnetic", "kind_of_order_is_decided_in_this_method": false}, "notes_on_the_results": {"notes": ["The slab loses the crystal's weak moments, of up to 0.07 μB, so its energy is counted from the crystal without them.", "The remaining notes are on the crystal's structure and ground state.", "The magnetic order is undecided, since the lowest states are too close to rank with confidence. DFT often gives a metal weak moments that the real one lacks, so this one's may not be real."]}, "run_times": {"this_property": ["The learned potential PET-OMat, first guess at the structure, which DFT may not use (8 atoms): 9 s on 4 vCPUs (Intel Xeon).", "The learned potential PET-OMat, screening and relaxations of candidate slabs, 4 runs (at most 96 atoms): from 36 s (1 face) to 2.4 min (8 faces) on 16 vCPUs, summing to 4.3 min.", "r²SCAN relaxation in a fixed cell, 10 runs (spin-polarised, cell with vacuum): from 3.2 min (16 atoms, 49 k-points, 5 steps) to 21 min (32 atoms, 25 k-points, 6 steps) on 16 vCPUs, summing to 2.0 h.", "r²SCAN single point, 9 runs: from 58 s (24 atoms, 88 k-points, cell with vacuum) to 6.9 min (32 atoms, 64 k-points, spin-polarised, cell with vacuum) on 16 vCPUs (AMD EPYC), summing to 22 min.", "r²SCAN single point, 6 runs (8 atoms): from 48 s (1,584 k-points) to 5.5 min (1,584 k-points, spin-polarised) on 4 vCPUs (AMD EPYC), summing to 16 min.", "Together these used 40 vCPU-hours.", "These runs were for 5 cuts of its faces together."]}}